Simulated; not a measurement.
{"formula": "Ca2Au3AlGe4", "space_group": "P-4m2", "property": "Mössbauer parameters", "of": {"nucleus": "197Au"}, "method": {"name": "r²SCAN", "program": "dft", "known_error": "Those of linear gold(I) were 11 to 38% too small, and those of square-planar gold(III) up to 1.9 mm/s off, most of all where the measured one is near zero."}, "notes": ["Spin–orbit coupling is left out, which can move the gradients at and beside Au. In our tests it moved some heavy elements' by next to nothing, and Bi's in Bi₂Se₃ by over half.", "The line was fitted to shifts from −1.47 to +2.45 mm/s, so one outside that range may be further off."], "structure": {"cell": {"a": 4.198, "c": 11.417}, "sites": [["Ca", "2g", 0, 0.5, 0.2489], ["Au", "1a", 0, 0, 0], ["Au", "2g", 0, 0.5, 0.6441], ["Al", "1b", 0.5, 0.5, 0], ["Ge", "1c", 0.5, 0.5, 0.5], ["Ge", "1d", 0, 0, 0.5], ["Ge", "2g", 0, 0.5, 0.8615]], "relaxed_in": "r²SCAN", "starting_structure": "a calculated one from the Alexandria database"}, "values": {"sites": {"Au1": {"isomer_shift_mm_per_s": null, "quadrupole_splitting_mm_per_s": -0.85, "Vzz_1e21_V_per_m2": -8.05, "asymmetry": 0, "Vzz_axis": "along c"}, "Au2": {"isomer_shift_mm_per_s": null, "quadrupole_splitting_mm_per_s": -1.73, "Vzz_1e21_V_per_m2": -16.3, "asymmetry": 0.13, "Vzz_axis": "along c (towards a neighbouring Ge)"}}}, "ground_state": {"method": "r²SCAN", "program": "dft", "energy_above_hull_meV_per_atom": 86, "magnetic_order": "none"}, "notes_on_the_results": {"notes": ["The parameters are for atoms at rest. Velocities are for the γ ray of 77.3 keV. The splitting has the sign of eQVzz, for the ground level's tabulated quadrupole moment Q of +547 mb (Stone, IAEA, INDC(NDS)-0833, 2021). A site's number counts its element's sites in the structure's order.", "At Au1 the isomer shift comes out as +2.15 mm/s.", "At Au2 the isomer shift comes out as +3.28 mm/s.", "By Löwdin's projections in the DFT code, Au1's d orbitals hold 9.59 electrons, and dxy + dx²−y² − (dxz + dyz)/2 − dz² is +0.02, with z along the axis of Vzz; Au2's d orbitals hold 9.57 electrons, and dxy + dx²−y² − (dxz + dyz)/2 − dz² is +0.03, with z along the axis of Vzz. These counts move charge from anions to cations, so they compare only between sites with like neighbours, and to about 0.03 electron. A positive imbalance makes Vzz more positive, but uneven p orbitals, which aren't counted, often outweigh it.", "The isomer shift is against a source in Pt, from the density at the nucleus by a straight line that is fitted to the measured shifts of 12 sites. It misses those by nearly a fifth of their range, so the shift isn't given as a value."]}, "run_times": {"this_property": ["r²SCAN single point with electric field gradients (10 atoms, 1,960 k-points): 55 s on 4 vCPUs (AMD EPYC).", "r²SCAN single point with electric field gradients on a coarser k-mesh as a check (10 atoms, 968 k-points): 82 s on 4 vCPUs (Intel Xeon).", "r²SCAN single point (10 atoms, 432 k-points): 39 s on 4 vCPUs (AMD EPYC).", "Together these used 12 vCPU-minutes."]}}